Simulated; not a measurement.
{"property": "formation energy and charge levels of a defect in a 2D semiconductor or insulator", "host": "monolayer MoS₂ (2H)", "formula": "MoS2", "defect": "the atoms of CH₃ on a site of S", "symbol": "CH₃_S", "series": ["Groups on a site of S, in monolayer MoS₂, with what is put in changing", "Monolayers with CH₃ on the site of an anion, with the host changing"], "method": "Plane-wave PAW DFT in our DFT code, on a free-standing monolayer that repeats only in its plane, with no symmetry and no vibrations. r²SCAN+rVV10 made 86 rough relaxations in a cell of 48 sites at one k-point, from different sites, remade bonds, random moves and net spins, and from the lowest neutral shapes among 120 relaxations in the learned potential PET-MAD and in another. r²SCAN+rVV10 relaxed the lowest few at each charge in the main cell of 108 sites at Γ, and HSE06, which has no dispersion here, relaxed the lowest few of those, and each charge's shape at the next. r²SCAN+rVV10 also tried HSE06's lowest. rev-vdW-DF2 relaxed only r²SCAN+rVV10's lowest, or failing that HSE06's. Each of these three functionals has its own lattice, which is held. Forces were brought under 0.025 eV/Å. The charges from −2 to +2 were tried. The screened hybrid is a single point on HSE06's structure. It is r²SCAN with a share of exact exchange that follows the sheet's calculated screening, from 6% at short range to 100% at long range. Spin–orbit coupling is only in the values that name it, which are single points with any moment along the normal. Each listed charge's lowest state in the main cell was tested by our DFT code's search for lower electronic states. A charged cell is corrected to a lone defect by our own form of the dielectric-slab correction (after Komsa and others, Phys. Rev. X 4, 031044), with r²SCAN+rVV10's static polarisabilities and the far atoms' potentials.", "lab_check_and_known_error": "This kind missed its lab check for levels, sites and ionisation energies, and passed it for the type of doping. The levels were measured by tunnelling in Mo and W dichalcogenides on substrates, while these sheets are free, and are themselves uncertain by 0.1 to 0.35 eV. With spin–orbit shifts added, HSE06's one-electron levels missed 21 measured depths by 0.30 eV on average (14% of the gap, against a mark of 10%), mostly by being shallower, and ordered 87% of clearly different pairs rightly. Its charge transition levels missed 12 by 0.29 eV (15%), the screened hybrid's by 0.27 (14%), and both ordered only 55% rightly. HSE06 had the measured type of doping in 24 of 26 cases, and the site, shape or spin in 10 of 14, some of them measured on thicker crystals, and two hosts' ionisation energies missed by 3% on average. Before doubtful measurements were set aside those were 25 of 29, 10 of 15 and, for three hosts, 6%. No formation energy was checked against a measurement. In r²SCAN+rVV10, and mostly in Mo and W dichalcogenides, a cell about twice as large moved formation energies and levels by 0.02 eV on average (under 1% of the mean energy or gap), though a shallow carrier's can move by 0.2. In that functional VASP repeated 49 formation energies to 0.02 eV on average (0.7% of their mean size), and 99 levels to under 0.01 eV (0.3% of the gap). In 59 cases from across this kind, a search with three times the starts found an HSE06 state that was over 0.1 eV lower (4% of a typical gap) at 10 of 195 charges, by up to 0.85 eV, though at none in a Mo or W dichalcogenide.", "definitions": "A defect counts as named while its guests stay near their sites and no other atom leaves its own by most of a bond. Other defects of the same atoms, such as swaps, weren't searched in full. Charge transition levels are thermodynamic, between the lowest shapes and spins found at each charge, and include the weakly screened energy of charging a sheet in vacuum. Of the band gaps, only the screened hybrid's and G₀W₀'s have that energy too, so a level just beyond another method's edge (a negative depth) can be inside a free sheet's gap. The screened hybrid's depths can be a few tenths of an eV too large, as its gap is mostly wider than G₀W₀'s and lacks spin–orbit coupling. A substrate or a dielectric would narrow the gap, and make donors and acceptors shallower. A carrier spreads over the cell if its mean weight on the outer half of the atoms is over 60% of that on all. A charge that is only such a carrier isn't counted, and a method that doesn't hold a charge has no value for its levels. A defect that is positive at mid-gap acts as a donor, and one that is negative as an acceptor, while a neutral one may still be a deep trap. There two charges are given where a level lies within 0.1 eV, and a neutral defect's spread carrier counts as given up. The screening length is 2π times the in-plane polarisability. One-electron levels are Kohn–Sham eigenvalues above that method's valence band, aligned by the far atoms with no charge correction. They're among the ten bands on either side of the last filled one, less those that spread over the cell. Without spin or spin–orbit coupling each holds two electrons. HSE06's solid reservoirs have r²SCAN+rVV10's cells, which are scaled to its own minimum unless they hold layers, chains or molecules. In a limit that is rich in one of the host's elements, the monolayer sets the other's, and no further compound is considered. A method in which the monolayer is unstable against its elements has no such limits. Heights count from the bent sheet, and nearest atoms are in Å from the defect's middle, with z along the normal. Moments are Hirshfeld's. A small v is a vacancy.", "notes": ["In HSE06 and r²SCAN+rVV10 neutral CH₃_S is metastable, since the same atoms are lower as another defect, which is described at the end. No barrier between them was calculated, and no other neutral value is of that form.", "CH₃_S(-1) has another spin within 0.05 eV in HSE06, so its spin is undecided.", "At the charge +2, r²SCAN+rVV10 didn't hold a further hole at the defect.", "In HSE06 the level to the charge -2 lies well inside the conduction band, and isn't listed.", "In HSE06 the charge -1 is stable over less than 0.15 eV, which is within the method's error."], "host_values": {"lattice_constants_Å": {"HSE06": [3.15], "r²SCAN+rVV10": [3.172], "rev-vdW-DF2": [3.17]}, "bonds_in_HSE06_Å": {"Mo–S": [2.39]}, "band_gap_eV": {"HSE06": 2.22, "screened hybrid": 2.75, "r²SCAN+rVV10": 1.77, "rev-vdW-DF2": 1.73, "r²SCAN+rVV10 with spin–orbit coupling": 1.73, "G₀W₀ from r²SCAN, on HSE06's structure": 2.49}, "valence_band_from_the_vacuum_eV": {"HSE06": -6.38, "screened hybrid": -6.66, "r²SCAN+rVV10": -6.16, "rev-vdW-DF2": -6.16, "r²SCAN+rVV10 with spin–orbit coupling": -6.12}, "static_screening_length_in_r²SCAN+rVV10_Å": 42.2, "formation_energy_eV_per_formula_unit": {"HSE06": -2.92, "r²SCAN+rVV10": -2.78, "rev-vdW-DF2": -2.68}}, "formation_energy_when_neutral_eV": {"caution": "Some of these results are doubtful; see the notes after them.", "from graphite, H₂ gas and α-S": {"HSE06": 3.0, "r²SCAN+rVV10": 2.97, "rev-vdW-DF2": 3.11}, "on the two limits": "They are lower bounds, since a guest's own compounds with the host's elements may form first, which can raise them by several eV.", "Mo-rich, with C from graphite and H from H₂ gas": {"HSE06": 1.54, "r²SCAN+rVV10": 1.58, "rev-vdW-DF2": 1.78}, "S-rich, with C from graphite and H from H₂ gas": {"HSE06": 3.0, "r²SCAN+rVV10": 2.97, "rev-vdW-DF2": 3.11}, "notes_on_the_results": {"caution": ["At the charge 0 the same atoms were 0.1 eV lower as another defect, in HSE06, which isn't counted."]}}, "charge_with_the_Fermi_level_at_mid_gap": {"HSE06": "+1 or 0", "screened hybrid": "+1 or 0", "r²SCAN+rVV10": "+1 or 0", "rev-vdW-DF2": "+1 or 0"}, "charges_stable_within_the_gap": {"HSE06": [1, 0, -1], "screened hybrid": [1, 0, -1]}, "charge_transition_levels": [{"transition": "(+1/0)", "caution": "Some of these results are doubtful; see the notes after them.", "from_the_vacuum_eV": {"HSE06": -5.23, "screened hybrid": -5.23, "r²SCAN+rVV10": -5.24, "rev-vdW-DF2": -5.21, "r²SCAN+rVV10 with spin–orbit coupling": -5.24}, "above_the_valence_band_eV": {"HSE06": 1.14, "screened hybrid": 1.43, "r²SCAN+rVV10": 0.92, "rev-vdW-DF2": 0.95, "r²SCAN+rVV10 with spin–orbit coupling": 0.89}, "below_the_conduction_band_eV": {"HSE06": 1.08, "screened hybrid": 1.33, "r²SCAN+rVV10": 0.85, "rev-vdW-DF2": 0.78, "r²SCAN+rVV10 with spin–orbit coupling": 0.84}, "notes_on_the_results": {"caution": ["At the charge 0 the same atoms were 0.1 eV lower as another defect, in HSE06, which isn't counted."]}}, {"transition": "(0/-1)", "caution": "Some of these results are doubtful; see the notes after them.", "from_the_vacuum_eV": {"HSE06": -4.29, "screened hybrid": -4.29, "r²SCAN+rVV10": -4.3, "rev-vdW-DF2": -4.28, "r²SCAN+rVV10 with spin–orbit coupling": -4.3}, "above_the_valence_band_eV": {"HSE06": 2.09, "screened hybrid": 2.37, "r²SCAN+rVV10": 1.86, "rev-vdW-DF2": 1.88, "r²SCAN+rVV10 with spin–orbit coupling": 1.82}, "below_the_conduction_band_eV": {"HSE06": 0.13, "screened hybrid": 0.39, "r²SCAN+rVV10": -0.09, "rev-vdW-DF2": -0.15, "r²SCAN+rVV10 with spin–orbit coupling": -0.1}, "notes_on_the_results": {"caution": ["At the charge 0 the same atoms were 0.1 eV lower as another defect, in HSE06, which isn't counted."]}}], "agreement_of_the_methods": "HSE06, r²SCAN+rVV10 and rev-vdW-DF2 agree on the sign of the formation energy from the elements, and span 0.14 eV, or 5% of the largest. HSE06, screened hybrid, r²SCAN+rVV10 and rev-vdW-DF2 agree on its charge at mid-gap, though a level lies close to there. From the vacuum, the 4 functionals' (+1/0) levels span 0.03 eV, or 1% of HSE06's gap. From the vacuum, the 4 functionals' (0/-1) levels span 0.02 eV, or 1% of HSE06's gap.", "states": [{"charge": 1, "method": "HSE06", "net_spin_μB": 0, "structure": "One C lies 0.05 Å inwards from a site of S, with 3 H at 1.11 Å and 3 Mo at 2.33 Å. One H lies 0.49 Å outwards and 0.97 Å sideways from a site of S, with 1 C at 1.11 Å and 1 Mo at 2.17 Å. One H lies 0.45 Å outwards and 0.99 Å sideways from a site of S, with 1 C at 1.11 Å and 1 Mo at 2.13 Å. One H lies 0.46 Å outwards and 0.98 Å sideways from a site of S, with 1 C at 1.11 Å and 1 Mo at 2.14 Å.", "Bader_charges_e": ["C -0.72", "H +0.10", "H +0.10", "H +0.10"], "one_electron_levels_in_the_gap_eV": {"HSE06": [], "r²SCAN+rVV10 with spin–orbit coupling": ["1.58 (×2): empty", "1.61 (×2): empty"]}, "charge_correction_eV": 0.79, "nearest_atoms": ["C 0.01 0.00 1.55", "H 0.85 0.49 2.09", "H -0.85 0.49 2.05", "H 0.00 -0.98 2.06", "Mo -1.55 0.90 0.08", "Mo 0.01 -1.80 0.08", "Mo 1.57 0.90 0.08", "S -3.18 -0.01 1.59", "S -1.59 -2.75 1.59", "S -1.58 2.77 1.59", "S 1.61 -2.75 1.59", "S 1.59 2.76 1.59", "S 3.19 -0.01 1.59", "S 0.01 0.00 -1.47"], "next_states_found": [{"higher_by_eV": {"HSE06": 0.0}, "net_spin_μB": 0, "structure": "One C lies 0.05 Å inwards and 0.08 Å sideways from a site of S, with 3 H at 1.09 and 1.13 (×2) Å and 3 Mo at 2.27 and 2.35 (×2) Å. One H lies 0.73 Å outwards and 0.83 Å sideways from a site of S, with 1 C at 1.09 Å. One H lies 0.33 Å outwards and 1.02 Å sideways from a site of S, with 1 C at 1.13 Å and 1 Mo at 2.01 Å. One H lies 0.33 Å outwards and 1.01 Å sideways from a site of S, with 1 C at 1.13 Å and 1 Mo at 2.01 Å."}]}, {"charge": 0, "method": "HSE06", "net_spin_μB": 1, "structure": "One C lies 0.20 Å outwards and 0.34 Å sideways from a site of S, with 3 H at 1.09 (×2) and 1.13 Å and 2 Mo at 2.27 and 2.45 Å. From it, that site's other neighbours are 1 Mo at 2.89 Å. One H lies 1.00 Å outwards and 1.06 Å sideways from a site of S, with 1 C at 1.09 Å. One H lies 0.59 Å outwards and 0.84 Å sideways from a site of S, with 1 C at 1.09 Å. One H lies 0.25 Å outwards and 0.95 Å sideways from a site of S, with 1 C at 1.13 Å and 1 Mo at 2.02 Å.", "largest_moments_μB": ["Mo 0.76", "Mo 0.06"], "Bader_charges_e": ["C -0.49", "H +0.05", "H +0.06", "H -0.01"], "one_electron_levels_in_the_gap_eV": {"HSE06": ["0.55: up, filled, 63% on Mo, 28% on S, 7% on H", "2.19: down, empty, 67% on Mo, 27% on S"], "r²SCAN+rVV10 with spin–orbit coupling": ["0.70: filled", "1.65: empty"]}, "nearest_atoms": ["C 0.18 0.07 1.78", "H 0.85 -0.22 2.58", "H -0.44 0.89 2.15", "H -0.60 -0.74 1.83", "Mo -0.14 -1.70 0.10", "S -1.76 -2.65 1.59", "Mo 1.42 0.96 0.09", "S -1.75 2.82 1.52", "S 3.06 0.09 1.58", "Mo -1.79 1.05 -0.10", "S 1.45 -2.65 1.60", "S 1.41 2.83 1.58", "S -3.29 0.12 1.52", "S -0.15 0.09 -1.47", "Mo -3.30 -1.72 0.01", "Mo -0.15 3.73 0.02", "Mo 3.01 -1.72 0.04"]}, {"charge": -1, "method": "HSE06", "net_spin_μB": 2, "structure": "One C lies 0.45 Å outwards and 0.41 Å sideways from a site of S, with 3 H at 1.09 Å and 1 Mo at 2.34 Å. From it, that site's other neighbours are 2 Mo at 2.97 Å. One H lies 1.04 Å outwards and 1.10 Å sideways from a site of S, with 1 C at 1.09 Å. One H lies 1.05 Å outwards and 1.10 Å sideways from a site of S, with 1 C at 1.09 Å. One H lies 0.40 Å outwards and 0.68 Å sideways from a site of S, with 1 C at 1.09 Å.", "largest_moments_μB": ["Mo 0.81", "Mo 0.81", "Mo 0.17", "Mo -0.09", "C 0.06", "Mo -0.05", "Mo -0.05"], "Bader_charges_e": ["C -0.37", "H +0.01", "H +0.01", "H -0.03"], "one_electron_levels_in_the_gap_eV": {"HSE06": ["0.79: up, filled, 66% on Mo, 27% on S, 5% on H", "0.89: up, filled, 61% on Mo, 27% on S, 8% on H", "0.07: down, filled, 61% on Mo, 38% on S"], "r²SCAN+rVV10 with spin–orbit coupling": ["0.11: filled", "0.96: filled", "1.03: filled"]}, "charge_correction_eV": 0.75, "nearest_atoms": ["C 0.13 0.07 2.02", "H 0.78 -0.56 2.61", "H -0.09 0.96 2.61", "H -0.82 -0.47 1.95", "Mo 1.33 0.77 0.14", "S 2.97 -0.14 1.60", "S 1.36 2.64 1.60", "Mo -0.23 -2.01 -0.07", "Mo -1.86 0.80 -0.07", "S 1.32 -2.87 1.54", "S -1.82 2.58 1.54", "S -3.37 -0.13 1.53", "S -1.80 -2.85 1.53", "S -0.21 -0.12 -1.47", "Mo -3.38 -1.95 -0.02", "Mo 2.93 -1.95 0.04", "Mo -0.22 3.51 0.04"], "next_states_found": [{"higher_by_eV": {"HSE06": 0.04}, "net_spin_μB": 0, "structure": "One C lies 0.47 Å outwards and 0.43 Å sideways from a site of S, with 3 H at 1.09 Å and 1 Mo at 2.34 Å. From it, that site's other neighbours are 2 Mo at 3.00 Å. One H lies 1.07 Å outwards and 1.11 Å sideways from a site of S, with 1 C at 1.09 Å. One H lies 1.07 Å outwards and 1.11 Å sideways from a site of S, with 1 C at 1.09 Å. One H lies 0.42 Å outwards and 0.66 Å sideways from a site of S, with 1 C at 1.09 Å. Its moments are opposed (a broken-symmetry state), so this isn't a true gap between multiplets."}, {"higher_by_eV": {"HSE06": 0.1}, "net_spin_μB": 0, "structure": "One C lies 0.31 Å outwards and 0.44 Å sideways from a site of S, with 3 H at 1.09 (×2) and 1.12 Å and 2 Mo at 2.29 and 2.45 Å. From it, that site's other neighbours are 1 Mo at 3.08 Å. One H lies 1.09 Å outwards and 1.19 Å sideways from a site of S, with 1 C at 1.09 Å. One H lies 0.67 Å outwards and 0.81 Å sideways from a site of S, with 1 C at 1.09 Å. One H lies 0.35 Å outwards and 0.90 Å sideways from a site of S, with 1 C at 1.12 Å and 1 Mo at 2.07 Å."}]}], "lowest_neutral_shapes_of_the_search": [{"method": "r²SCAN+rVV10, roughly, in the small cell", "above_the_lowest_eV": 0.0, "net_spin_μB": 1, "structure": "One C lies 0.21 Å outwards and 0.33 Å sideways from a site of S, with 3 H at 1.09 (×2) and 1.12 Å and 2 Mo at 2.29 and 2.48 Å. From it, that site's other neighbours are 1 Mo at 2.91 Å. One H lies 1.00 Å outwards and 1.06 Å sideways from a site of S, with 1 C at 1.09 Å. One H lies 0.58 Å outwards and 0.84 Å sideways from a site of S, with 1 C at 1.09 Å. One H lies 0.27 Å outwards and 0.95 Å sideways from a site of S, with 1 C at 1.12 Å and 1 Mo at 2.05 Å."}, {"method": "r²SCAN+rVV10, roughly, in the small cell", "above_the_lowest_eV": 0.75, "net_spin_μB": 1, "structure": "One C lies 0.13 Å inwards and 0.31 Å sideways from a site of S, with 2 H at 1.10 Å and 3 Mo at 2.18, 2.21 and 2.68 Å. One H lies 0.31 Å outwards and 0.70 Å sideways from a site of S, with 1 C at 1.10 Å. One H lies 0.13 Å from the sheet's middle plane, in a hollow, with 3 Mo at 1.81 and 1.90 (×2) Å. One H lies 0.76 Å outwards and 0.93 Å sideways from a site of S, with 1 C at 1.09 Å."}, {"method": "r²SCAN+rVV10, roughly, in the small cell", "above_the_lowest_eV": 0.77, "net_spin_μB": 1, "structure": "One C lies 0.30 Å inwards and 0.15 Å sideways from a site of S, with 2 H at 1.09 and 1.15 Å and 3 Mo at 2.15 (×2) and 2.31 Å. One H lies 1.10 Å beyond the sheet's outer plane of atoms, leaning from its nearest atom, with 1 S at 1.38 Å. One H lies 0.71 Å outwards and 0.58 Å sideways from a site of S, with 1 C at 1.09 Å. One H lies 0.13 Å outwards and 0.92 Å sideways from a site of S, with 1 C at 1.15 Å and 1 Mo at 1.89 Å."}, {"method": "r²SCAN+rVV10, roughly, in the small cell", "above_the_lowest_eV": 1.07, "net_spin_μB": 1, "structure": "One C lies 0.26 Å inwards and 0.21 Å sideways from a site of S, with 2 H at 1.10 and 1.15 Å and 3 Mo at 2.15 (×2) and 2.29 Å. One H lies 1.25 Å beyond the sheet's outer plane of atoms, in line with a site of S along the normal, with 1 S at 1.36 Å. One H lies 0.14 Å outwards and 0.87 Å sideways from a site of S, with 1 C at 1.15 Å and 1 Mo at 1.88 Å. One H lies 0.74 Å outwards and 0.65 Å sideways from a site of S, with 1 C at 1.10 Å."}], "the_same_neutral_atoms_as_another_defect": {"lower_by_eV": {"HSE06": 0.1, "r²SCAN+rVV10": 0.22}, "method": "HSE06", "net_spin_μB": 1, "structure": "One C lies 0.46 Å inwards from a site of S, with 1 H at 1.09 Å and 3 Mo at 2.10 (×2) and 2.13 Å. One H lies 3.11 Å beyond the sheet's outer plane of atoms, leaning from its nearest atom, with 1 H at 0.75 Å. One H lies 3.46 Å beyond the sheet's outer plane of atoms, leaning from its nearest atom, with 1 H at 0.75 Å. One H lies 0.62 Å outwards and 0.07 Å sideways from a site of S, with 1 C at 1.09 Å. No covalent bond's length joins the H₂ to the sheet."}, "run_times": ["r²SCAN+rVV10 single point in our DFT code (48 atoms): 16 s on 4 vCPUs (AMD EPYC).", "r²SCAN+rVV10 rough relaxations of the search, up to eight in turn, in our DFT code, 18 runs (51 atoms): 61 to 2,657 s each on 4 vCPUs (AMD EPYC, Intel Xeon).", "relaxations with a learned potential, and not DFT (51 atoms): 18 s on one shared H100.", "relaxations with the learned potential PET-MAD, and not DFT (51 atoms): 108 s on 16 vCPUs (Intel Xeon).", "r²SCAN+rVV10 single point in our DFT code, 6 runs (108 to 111 atoms): 28 to 290 s each on 16 vCPUs (AMD EPYC, Intel Xeon).", "r²SCAN+rVV10 relaxation in our DFT code, 10 runs (111 atoms): 94 to 536 s each on 16 vCPUs (AMD EPYC, Intel Xeon, Intel Xeon 6975P-C, Intel Xeon Platinum 8488C).", "HSE06 single point in our DFT code (108 atoms): 13 s on one H200.", "HSE06 relaxation in our DFT code, 13 runs (111 atoms): 199 to 5,352 s each on 16 vCPUs (AMD EPYC, AMD EPYC 9755, Intel Xeon).", "r²SCAN+rVV10 search for a lower electronic state in our DFT code, 6 runs (111 atoms): 346 to 1,093 s each on 16 vCPUs (AMD EPYC, Intel Xeon, Intel Xeon 6975P-C).", "HSE06 search for a lower electronic state in our DFT code (111 atoms): 1,409 s on 16 vCPUs (AMD EPYC).", "HSE06 search for a lower electronic state in our DFT code, 5 runs (111 atoms): 43 to 52 s each on one H100.", "screened hybrid single point in our DFT code (108 atoms): 24 s on one H200.", "screened hybrid single point with a search for a lower electronic state in our DFT code, 4 runs (111 atoms): 46 to 128 s each on one H100.", "rev-vdW-DF2 single point in our DFT code (108 atoms): 30 s on 16 vCPUs (AMD EPYC).", "rev-vdW-DF2 relaxation with a search for a lower electronic state in our DFT code, 4 runs (111 atoms): 211 to 757 s each on 16 vCPUs (AMD EPYC, Intel Xeon).", "r²SCAN+rVV10 spin–orbit single point in our DFT code (108 atoms): 11 s on one H200.", "r²SCAN+rVV10 spin–orbit single point with a search for a lower electronic state in our DFT code, 4 runs (111 atoms): 22 to 49 s each on one H100."]}